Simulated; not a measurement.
{"formula": "BaPtF6", "space_group": "R-3m", "property": "Bader charges", "method": {"name": "r²SCAN, with Bader's analysis of the density", "program": "our DFT code", "known_error": "In our tests on over 100 crystals, our DFT code's and VASP's mean charges of an element differed by 0.01 e in the median, and by about 0.3 e at most, in perchlorates, where our DFT code's match a calculation with all the electrons."}, "notes": ["A Bader charge is not an oxidation state: in a salt it's usually smaller, and in an alloy it also counts how the atoms share the space.", "Our own script averages the atoms' charges, and gives any maximum of the density on a bond between two like atoms of a non-metal or metalloid to those atoms.", "The values leave out spin–orbit coupling.", "The remaining notes are on the crystal's structure and ground state.", "In our tests on compounds of Rh, Ir, Pd, Pt or Au with oxygen or a halogen, the gap in r²SCAN was typically 30 to 50% narrower than HSE06's, which may itself be too wide.", "With spin–orbit coupling a gap in r²SCAN is usually too narrow, so it needn't be nearer the real one than the gap without."], "structure": {"cell": {"a": 7.488, "c": 7.263}, "sites": [["Ba", "3a", 0, 0, 0], ["Pt", "3b", 0, 0, 0.5], ["F", "18h", 0.117, 0.883, 0.6671]], "relaxed_in": "r²SCAN", "starting_structure": "a calculated one from the Open Quantum Materials Database"}, "values": {"mean_charges_e": {"Ba": 1.79, "Pt": 2.03, "F": -0.64}, "mean_basin_volumes_Å3": {"Ba": 22.9, "Pt": 12.4, "F": 13.7}}, "ground_state": {"method": "r²SCAN", "program": "our DFT code", "energy_above_hull_meV_per_atom": 5, "magnetic_order": "none"}, "notes_on_the_results": {"notes": ["The remaining notes are on the crystal's structure and ground state.", "The crystal lies 5 meV per atom above another structure of this formula, one from OQMD in space group R-3."]}, "run_times": {"this_property": ["Our DFT code, r²SCAN single point with Bader charges (8 atoms, 320 k-points): 5 s on 4 vCPUs (AMD EPYC)."]}}